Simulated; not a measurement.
{"formula": "CaMn2HfO6", "space_group": "R3", "property": "electric field gradients and quadrupole couplings", "method": {"name": "r²SCAN+U (U = 1.7 eV on Mn)", "program": "dft", "known_error": "In our tests on 74 crystals, none a known magnet or with a U, 83 quadrupole couplings lay typically 10% from the measured ones, but small ones can be far off, and in four salts with nearly degenerate d orbitals Fe's Mössbauer splittings were mostly 1.6 to 3 times too large."}, "notes": ["The gradients are for atoms at rest. Vzz is the tensor's principal value of largest size. A coupling is the size of eQVzz/h, for the isotope's tabulated quadrupole moment Q (Stone, IAEA, INDC(NDS)-0833, 2021). A site's number counts its element's sites in the structure's order.", "Spin–orbit coupling is left out, which can move the gradients at and beside Hf. In our tests it moved some heavy elements' by next to nothing, and Bi's in Bi₂Se₃ by over half.", "The gradients are those of the magnetic state, whose order, uneven filling of the orbitals or slight distortion can give a site a gradient or an asymmetry that the structure's symmetry forbids. Where it makes a site's atoms differ, the largest is given. An NQR line leaves out the hyperfine field of that order, which would split it.", "The remaining notes are on the crystal's structure and ground state.", "In our tests on oxides, the gap in r²SCAN with a U missed measured ones by 0.5 eV on average, and was about as often too wide as too narrow.", "r²SCAN+U can choose the wrong magnetic order, or give one to a crystal that really has none."], "structure": {"cell": {"a": 5.295, "c": 14.338}, "sites": [["Ca", "3a", 0, 0, 0], ["Mn", "3a", 0, 0, 0.2149], ["Mn", "3a", 0, 0, 0.7269], ["Hf", "3a", 0, 0, 0.5172], ["O", "9b", 0.0412, 0.3639, 0.7969], ["O", "9b", 0.0815, 0.7421, 0.2845]], "relaxed_in": "r²SCAN+U (U = 1.7 eV on Mn)", "starting_structure": "a calculated one from the Alexandria database"}, "values": {"sites": {"Ca": {"Vzz_1e21_V_per_m2": 2.33, "asymmetry": 0.0, "isotope": "43Ca", "quadrupole_coupling_size_MHz": 2.3, "highest_NQR_line_MHz": 0.493}, "Mn1": {"Vzz_1e21_V_per_m2": -0.104, "asymmetry": 0.0, "Vzz_axis": "along c", "isotope": "55Mn", "quadrupole_coupling_size_MHz": 0.832, "highest_NQR_line_MHz": 0.25}, "Mn2": {"Vzz_1e21_V_per_m2": 0.181, "asymmetry": 0.0, "Vzz_axis": "along c", "isotope": "55Mn", "quadrupole_coupling_size_MHz": 1.45, "highest_NQR_line_MHz": 0.434}, "Hf": {"Vzz_1e21_V_per_m2": 20.6, "asymmetry": 0.0, "isotope": "177Hf", "quadrupole_coupling_size_MHz": 1681, "highest_NQR_line_MHz": 360}, "O1": {"Vzz_1e21_V_per_m2": 5.78, "asymmetry": 0.21, "isotope": "17O", "quadrupole_coupling_size_MHz": 3.58, "highest_NQR_line_MHz": 1.06}, "O2": {"Vzz_1e21_V_per_m2": 8.07, "asymmetry": 0.15, "isotope": "17O", "quadrupole_coupling_size_MHz": 4.99, "highest_NQR_line_MHz": 1.49}}}, "ground_state": {"method": "r²SCAN+U", "program": "dft", "energy_above_hull_meV_per_atom": 72, "magnetic_order": "ferromagnetic"}, "notes_on_the_results": {"notes": ["By Löwdin's projections, Mn1's d orbitals hold 4.98 electrons, and dxy + dx²−y² − (dxz + dyz)/2 − dz² is 0.00, with z along the axis of Vzz; Mn2's d orbitals hold 5.18 electrons, and dxy + dx²−y² − (dxz + dyz)/2 − dz² is −0.01, with z along the axis of Vzz. These counts move charge from anions to cations, so they compare only between sites with like neighbours, and to about 0.03 electron. A positive imbalance makes Vzz more positive, but uneven p orbitals, which aren't counted, often outweigh it."]}, "run_times": {"this_property": ["r²SCAN+U single point with electric field gradients (10 atoms, 400 k-points, spin-polarised): 22 s on 16 vCPUs (AMD EPYC).", "r²SCAN+U single point (10 atoms, 400 k-points, spin-polarised): 24 s on 16 vCPUs (AMD EPYC).", "Together these used 12 vCPU-minutes."]}}